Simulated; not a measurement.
{"material": "amorphous SiO₂/largely crystalline HfO₂ with an oxide layer of 75% Th and 25% Al", "family": "dipole layers between amorphous silica and largely crystalline hafnia", "design": {"dopant": "Th", "codopant": "Al", "share": 25}, "added_cations_1e14_per_cm2": {"Al": 1.81, "Th": 5.44}, "method": "Learned potentials made this structure. NEP89 quenched the two films, and PET-MAD relaxed them, and then, with every mass set to 25 u, melted the middle of the stack at 5000 K, held it at 3200 K for 4.5 ps, cooled it to 1400 K in 9 ps and then to 100 K, and relaxed it. r²SCAN at 500 eV (PAW, Γ point, dipole correction) then relaxed it for up to 12 steps, towards 0.12 eV/Å. Atoms tagged 0 stayed where the potentials put them, and those tagged 2 moved as one body. The undoped stacks' and crystalline oxides' values were calculated beforehand in the DFT code, with the same PAW files. A threshold shift is the vacuum step of a blank, which is the same stack with a layer of HfO₂, less this stack's.", "check_against_measurements": "This method missed its check: for six elements, differences between mean shifts were 0.32 V off, where 0.25 was allowed and predicting no change gives 0.44. That supports a large change's direction, and not its size. The other quantities are unchecked. Measured with Al alone, in other stacks: +40 mV for each 10¹⁴/cm² (Suarez-Segovia et al., IEEE Electron Device Letters), and +0.12 V for 0.56 nm of its oxide (Zheng et al., IEEE Transactions on Electron Devices, 2022). No measured shift was compared for Th.", "limits": "There is no silicon channel, gate metal or fixed charge, and the layer was put at the interface by hand. The potentials have no explicit long-range electrostatics. PET-MAD's energies favour large dipoles more than r²SCAN's do, so it probably exaggerates differences between layers. The slab's free faces can set its gap. The melt's height is fixed by an assumed volume for each oxide, which the added thickness mostly repeats.", "note": "This is one small glass. Its step scatters from glass to glass by 0.6 to 1.2 V, depending on the layer, so only the mean of many is a prediction. A state's shares are as the DFT code divides it among the atoms, and another division would give other shares.", "zero_of_the_shifts": "The blank only adds HfO₂ to HfO₂, which should shift nothing, yet its vacuum step lies 0.26 ± 0.05 V from that of the stack with no layer, for an unknown cause. So the zero of these shifts is unsure by about that much, and those from the blank were mostly more negative than the measured ones. This layer's mean shift is negative from the blank and positive from the stack with no layer, so the calculation doesn't show which way it moves a threshold.", "threshold_shift_of_all_cells_V": {"mean": -0.252, "standard_error": 0.064, "cells": 127, "mean_from_the_stack_with_no_layer": 0.019}, "r2SCAN": {"vacuum_step_hafnia_less_silica_eV": -1.022, "slab_gap_eV": 4.299, "highest_filled_state_shares": {"Si": 0.0, "O": 0.95, "Hf": 0.05, "Th": 0.0, "Al": 0.0}, "lowest_empty_state_shares": {"Si": 0.03, "O": 0.42, "Hf": 0.11, "Th": 0.44, "Al": 0.01}, "threshold_shift_V": -1.283, "largest_force_left_eV_per_angstrom": 0.039, "dopants": {"Al": {"effective_coordination_number": 4.35, "oxygen_bond_angstrom": 1.816, "share_of_its_oxygens_on_Si": 0.44, "share_of_its_oxygens_on_Hf": 0.56}, "Th": {"effective_coordination_number": 5.3, "oxygen_bond_angstrom": 2.315, "share_of_its_oxygens_on_Si": 0.52, "share_of_its_oxygens_on_Hf": 0.35}}, "Si_O_Si_bridges": 37, "oxygens_on_one_Si": 22, "O_O_bonds": 0}, "structure_from_the_learned_potentials": {"cell_angstrom": [10.5, 10.5, 30.0], "elements": "Si O Si Si Si O O Si O O Si O O O O O Si O Si O O O O Si O Si Si O O O O Si O O O Si Si Si O O O Si Si Si Si O Si O O O O O O Si O O Si O O O O O O O O O Si O O Si O O Hf Hf O O O O Hf O Hf O O O O O O O Hf O O O O Hf Hf O O O Hf Hf O O Hf Hf O O O Hf O O O O O O O Hf Hf O Hf O O O O O O O O Hf O Hf O Hf Hf O O Hf O Hf O Hf O Hf Hf O O O Th O O O O O O O O O Th Th Th Th O O Th Al O O Al", "tags": "00010100000110000111010101100011010000111011011010101100001101001110101121222121112211121121222212212221221122112221221111221112121121122122111111111111111111111111111", "positions_angstrom": [[4.517, 4.554, 6.484], [3.075, 4.313, 7.177], [4.161, 9.939, 6.501], [6.167, 3.608, 15.678], [8.043, 7.101, 6.567], [5.65, 1.561, 12.496], [4.951, 3.144, 5.828], [3.866, 0.668, 8.982], [1.1, 3.578, 8.844], [8.564, 9.489, 8.933], [5.426, 1.963, 6.845], [8.036, 0.702, 10.954], [7.127, 8.988, 13.713], [9.339, 2.092, 8.572], [1.422, 2.11, 6.737], [8.844, 5.83, 5.97], [1.598, 0.598, 7.318], [4.139, 0.634, 10.549], [4.439, 0.594, 12.135], [7.101, 8.78, 11.005], [9.036, 8.365, 6.629], [3.448, 6.43, 11.044], [6.899, 2.22, 7.41], [9.203, 1.596, 20.802], [2.257, 0.732, 8.796], [5.006, 6.001, 11.288], [8.381, 9.702, 10.532], [7.51, 6.721, 8.064], [4.508, 1.939, 8.198], [8.569, 0.456, 6.676], [9.558, 1.441, 13.035], [9.543, 5.708, 13.914], [5.689, 4.797, 7.591], [5.206, 4.816, 12.348], [2.621, 10.382, 6.282], [6.006, 6.187, 8.363], [9.541, 4.578, 6.686], [8.461, 1.982, 7.191], [0.583, 5.764, 14.464], [5.818, 5.978, 9.929], [7.087, 4.099, 16.985], [9.264, 9.726, 7.465], [2.229, 6.285, 12.138], [0.155, 1.11, 16.836], [1.624, 3.633, 7.291], [1.188, 5.155, 11.593], [6.296, 8.654, 12.391], [5.227, 0.574, 6.03], [3.02, 5.83, 13.506], [0.638, 4.596, 6.427], [1.24, 3.076, 13.153], [5.017, 7.252, 7.642], [9.318, 6.937, 12.872], [10.286, 8.188, 12.497], [9.304, 4.631, 8.319], [4.519, 5.859, 5.493], [5.155, 7.275, 6.016], [0.322, 10.137, 7.51], [5.215, 3.371, 18.889], [9.724, 9.03, 11.232], [6.736, 7.377, 5.632], [4.809, 7.465, 14.796], [4.384, 8.617, 5.595], [4.37, 9.854, 8.141], [0.354, 4.708, 16.868], [9.951, 3.341, 10.819], [0.305, 3.917, 12.128], [8.979, 3.137, 6.169], [5.648, 7.131, 12.352], [10.008, 3.449, 9.204], [3.184, 0.709, 13.16], [9.452, 4.361, 12.963], [3.713, 3.022, 22.987], [5.007, 6.595, 16.696], [8.956, 1.611, 22.501], [3.715, 1.65, 24.461], [1.966, 4.14, 22.684], [3.653, 5.8, 20.866], [0.214, 3.025, 22.982], [3.904, 0.686, 19.652], [3.33, 9.353, 18.866], [1.339, 1.84, 15.866], [5.462, 1.611, 22.501], [3.711, 6.909, 24.432], [0.159, 5.358, 20.503], [4.9, 2.671, 16.169], [7.282, 7.82, 20.834], [1.968, 9.396, 22.673], [5.43, 7.113, 20.284], [3.645, 0.143, 17.134], [7.214, 4.47, 24.505], [2.276, 2.832, 18.745], [3.71, 4.467, 24.507], [0.217, 8.28, 22.953], [5.462, 5.618, 24.071], [8.962, 4.137, 22.69], [6.986, 6.999, 16.905], [3.719, 9.706, 24.491], [8.966, 0.355, 24.079], [1.756, 6.744, 20.364], [5.461, 4.138, 22.695], [0.216, 4.47, 24.5], [7.216, 8.276, 22.957], [7.162, 3.685, 19.029], [0.213, 6.91, 24.425], [5.459, 6.865, 22.479], [9.306, 7.246, 18.708], [8.819, 6.367, 20.399], [5.471, 9.394, 22.676], [1.966, 6.869, 22.475], [1.54, 10.266, 19.724], [9.78, 7.529, 16.198], [7.211, 1.652, 24.462], [0.218, 9.707, 24.491], [0.215, 1.651, 24.452], [10.206, 9.221, 19.065], [3.718, 8.277, 22.954], [7.211, 6.91, 24.433], [4.672, 1.645, 17.945], [8.936, 4.695, 18.705], [6.47, 1.09, 18.33], [9.594, 0.742, 15.629], [8.958, 6.866, 22.476], [7.22, 9.707, 24.496], [6.956, 5.338, 20.167], [7.043, 2.931, 14.53], [1.613, 7.989, 18.624], [1.965, 5.618, 24.064], [0.114, 8.028, 20.822], [7.211, 3.024, 22.988], [3.518, 3.014, 20.956], [0.416, 3.991, 18.766], [8.963, 5.618, 24.066], [2.181, 9.245, 14.975], [8.425, 9.552, 17.922], [5.468, 0.356, 24.08], [1.969, 1.613, 22.499], [3.64, 4.418, 19.515], [8.966, 9.395, 22.674], [1.969, 0.356, 24.077], [5.486, 8.83, 18.985], [2.207, 1.531, 20.356], [8.662, 5.976, 16.992], [7.914, 2.533, 20.496], [5.417, 5.024, 15.195], [0.121, 2.476, 20.736], [8.424, 9.274, 15.578], [1.326, 7.65, 12.235], [9.322, 0.156, 20.204], [3.736, 8.168, 17.045], [1.986, 5.35, 18.86], [3.03, 5.707, 16.282], [10.225, 2.139, 17.993], [4.843, 6.011, 18.62], [6.289, 9.758, 16.349], [4.928, 9.549, 12.508], [0.904, 0.691, 13.837], [1.926, 4.135, 15.304], [4.36, 9.681, 15.141], [1.547, 7.589, 16.292], [8.446, 5.546, 15.035], [3.581, 8.239, 20.638], [7.711, 2.349, 12.48], [4.841, 5.965, 13.775], [10.253, 9.167, 13.789], [0.529, 10.072, 17.323], [6.702, 9.836, 18.122]]}, "structure_after_r2SCAN": {"cell_angstrom": [10.5, 10.5, 30.0], "elements": "Si O Si Si Si O O Si O O Si O O O O O Si O Si O O O O Si O Si Si O O O O Si O O O Si Si Si O O O Si Si Si Si O Si O O O O O O Si O O Si O O O O O O O O O Si O O Si O O Hf Hf O O O O Hf O Hf O O O O O O O Hf O O O O Hf Hf O O O Hf Hf O O Hf Hf O O O Hf O O O O O O O Hf Hf O Hf O O O O O O O O Hf O Hf O Hf Hf O O Hf O Hf O Hf O Hf Hf O O O Th O O O O O O O O O Th Th Th Th O O Th Al O O Al", "tags": "00010100000110000111010101100011010000111011011010101100001101001110101121222121112211121121222212212221221122112221221111221112121121122122111111111111111111111111111", "positions_angstrom": [[4.517, 4.554, 6.484], [3.075, 4.313, 7.177], [4.161, 9.939, 6.501], [6.116, 3.77, 15.638], [8.043, 7.101, 6.567], [5.587, 1.489, 12.645], [4.951, 3.144, 5.828], [3.866, 0.668, 8.982], [1.1, 3.578, 8.844], [8.564, 9.489, 8.933], [5.426, 1.963, 6.845], [7.918, 0.819, 10.85], [6.984, 9.136, 13.693], [9.339, 2.092, 8.572], [1.422, 2.11, 6.737], [8.844, 5.83, 5.97], [1.598, 0.598, 7.318], [4.164, 0.734, 10.537], [4.355, 0.617, 12.133], [7.036, 8.876, 10.998], [9.036, 8.365, 6.629], [3.38, 6.556, 11.017], [6.899, 2.22, 7.41], [9.038, 1.841, 20.775], [2.257, 0.732, 8.796], [4.926, 6.071, 11.279], [8.305, 9.808, 10.509], [7.51, 6.721, 8.064], [4.508, 1.939, 8.198], [8.569, 0.456, 6.676], [9.432, 1.537, 12.998], [9.41, 5.864, 13.842], [5.689, 4.797, 7.591], [5.061, 4.89, 12.348], [2.621, 10.382, 6.282], [6.006, 6.187, 8.363], [9.541, 4.578, 6.686], [8.461, 1.982, 7.191], [0.446, 5.918, 14.395], [5.769, 5.985, 9.93], [7.01, 4.268, 16.955], [9.264, 9.726, 7.465], [2.141, 6.414, 12.099], [-0.059, 1.358, 16.818], [1.624, 3.633, 7.291], [1.099, 5.277, 11.553], [6.196, 8.732, 12.366], [5.227, 0.574, 6.03], [2.901, 5.963, 13.477], [0.638, 4.596, 6.427], [1.124, 3.21, 13.154], [5.017, 7.252, 7.642], [9.201, 7.075, 12.772], [10.198, 8.321, 12.472], [9.304, 4.631, 8.319], [4.519, 5.859, 5.493], [5.155, 7.275, 6.016], [0.322, 10.137, 7.51], [5.06, 3.607, 18.797], [9.665, 9.217, 11.237], [6.736, 7.377, 5.632], [4.668, 7.608, 14.757], [4.384, 8.617, 5.595], [4.37, 9.854, 8.141], [0.159, 5.011, 16.862], [9.923, 3.389, 10.812], [0.214, 4.048, 12.111], [8.979, 3.137, 6.169], [5.617, 7.18, 12.337], [10.008, 3.449, 9.204], [3.048, 0.789, 13.074], [9.339, 4.505, 12.9], [3.565, 3.26, 22.954], [4.912, 6.762, 16.665], [8.808, 1.849, 22.469], [3.567, 1.887, 24.428], [1.818, 4.377, 22.652], [3.508, 6.018, 20.824], [0.066, 3.263, 22.949], [3.753, 0.931, 19.601], [3.197, 9.59, 18.848], [1.14, 2.056, 15.841], [5.314, 1.849, 22.468], [3.563, 7.147, 24.399], [0.025, 5.594, 20.499], [4.88, 2.791, 16.111], [7.143, 8.051, 20.799], [1.82, 9.634, 22.64], [5.293, 7.318, 20.258], [3.562, 0.336, 17.104], [7.066, 4.708, 24.472], [2.062, 3.091, 18.736], [3.562, 4.705, 24.474], [0.068, 8.517, 22.92], [5.314, 5.855, 24.038], [8.814, 4.374, 22.657], [6.892, 7.183, 16.853], [3.571, 9.943, 24.458], [8.818, 0.593, 24.046], [1.619, 6.988, 20.336], [5.313, 4.375, 22.662], [0.068, 4.708, 24.467], [7.068, 8.514, 22.924], [7.007, 3.926, 19.017], [0.065, 7.147, 24.392], [5.311, 7.102, 22.446], [9.2, 7.454, 18.689], [8.67, 6.595, 20.371], [5.323, 9.632, 22.643], [1.818, 7.107, 22.442], [1.412, 10.496, 19.732], [9.692, 7.724, 16.194], [7.063, 1.889, 24.43], [0.07, 9.945, 24.458], [0.067, 1.888, 24.419], [10.07, 9.461, 19.053], [3.57, 8.515, 22.922], [7.063, 7.148, 24.401], [4.606, 1.836, 17.915], [8.767, 4.94, 18.735], [6.366, 1.262, 18.359], [9.406, 0.919, 15.615], [8.81, 7.104, 22.443], [7.072, 9.944, 24.463], [6.781, 5.573, 20.157], [7.006, 3.127, 14.478], [1.483, 8.245, 18.593], [1.817, 5.855, 24.031], [-0.027, 8.266, 20.797], [7.063, 3.261, 22.955], [3.378, 3.249, 20.91], [0.254, 4.252, 18.766], [8.815, 5.855, 24.033], [2.066, 9.446, 15.017], [8.289, 9.728, 17.908], [5.32, 0.593, 24.047], [1.821, 1.851, 22.467], [3.48, 4.649, 19.462], [8.818, 9.632, 22.641], [1.821, 0.593, 24.044], [5.341, 9.035, 18.976], [2.058, 1.772, 20.323], [8.588, 6.156, 16.966], [7.741, 2.773, 20.488], [5.343, 5.178, 15.176], [-0.049, 2.724, 20.7], [8.283, 9.411, 15.581], [1.236, 7.782, 12.188], [9.169, 0.404, 20.17], [3.63, 8.336, 17.016], [1.832, 5.619, 18.817], [2.934, 5.834, 16.26], [10.002, 2.432, 17.934], [4.721, 6.219, 18.589], [6.163, 9.933, 16.354], [4.769, 9.542, 12.423], [0.776, 0.804, 13.838], [1.746, 4.302, 15.284], [4.25, 9.834, 15.131], [1.449, 7.724, 16.306], [8.328, 5.769, 14.982], [3.431, 8.463, 20.612], [7.595, 2.434, 12.439], [4.716, 6.081, 13.766], [10.16, 9.265, 13.789], [0.37, 10.364, 17.354], [6.578, 10.014, 18.134]]}, "run_times": ["melt and quench of 2 cells with the learned potential PET-MAD, 64 runs (167 atoms): 3,600 to 5,682 s each on 4 vCPUs (AMD EPYC).", "r²SCAN relaxation, 127 runs (167 atoms): 162 to 1,112 s each on 16 vCPUs (AMD EPYC, Intel Xeon).", "HSE06 single point, 4 runs (167 atoms): 688 to 862 s each on 16 vCPUs (AMD EPYC, Intel Xeon)."]}